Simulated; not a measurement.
{"material": "amorphous SiO₂/largely crystalline HfO₂ with an oxide layer of 75% Sn and 25% Ce", "family": "dipole layers between amorphous silica and largely crystalline hafnia", "design": {"dopant": "Sn", "codopant": "Ce", "share": 25}, "added_cations_1e14_per_cm2": {"Ce": 1.81, "Sn": 5.44}, "method": "Learned potentials made this structure. NEP89 quenched the two films, and PET-MAD relaxed them, and then, with every mass set to 25 u, melted the middle of the stack at 5000 K, held it at 3200 K for 4.5 ps, cooled it to 1400 K in 9 ps and then to 100 K, and relaxed it. r²SCAN at 500 eV (PAW, Γ point, dipole correction) then relaxed it for up to 12 steps, towards 0.12 eV/Å. Atoms tagged 0 stayed where the potentials put them, and those tagged 2 moved as one body. The undoped stacks' and crystalline oxides' values were calculated beforehand in the DFT code, with the same PAW files. A threshold shift is the vacuum step of a blank, which is the same stack with a layer of HfO₂, less this stack's.", "check_against_measurements": "This method missed its check: for six elements, differences between mean shifts were 0.32 V off, where 0.25 was allowed and predicting no change gives 0.44. That supports a large change's direction, and not its size. The other quantities are unchecked. No measured shift was compared for Ce. No measured shift was compared for Sn.", "limits": "There is no silicon channel, gate metal or fixed charge, and the layer was put at the interface by hand. The potentials have no explicit long-range electrostatics. PET-MAD's energies favour large dipoles more than r²SCAN's do, so it probably exaggerates differences between layers. The slab's free faces can set its gap. The melt's height is fixed by an assumed volume for each oxide, which the added thickness mostly repeats.", "note": "This is one small glass. Its step scatters from glass to glass by 0.6 to 1.2 V, depending on the layer, so only the mean of many is a prediction. A state's shares are as the DFT code divides it among the atoms, and another division would give other shares.", "zero_of_the_shifts": "The blank only adds HfO₂ to HfO₂, which should shift nothing, yet its vacuum step lies 0.26 ± 0.05 V from that of the stack with no layer, for an unknown cause. So the zero of these shifts is unsure by about that much, and those from the blank were mostly more negative than the measured ones. This layer's mean shift is negative from the blank and positive from the stack with no layer, so the calculation doesn't show which way it moves a threshold.", "threshold_shift_of_all_cells_V": {"mean": -0.17, "standard_error": 0.061, "cells": 120, "mean_from_the_stack_with_no_layer": 0.108}, "r2SCAN": {"vacuum_step_hafnia_less_silica_eV": -1.949, "slab_gap_eV": 1.592, "highest_filled_state_shares": {"Si": 0.01, "O": 0.93, "Hf": 0.02, "Sn": 0.01, "Ce": 0.03}, "lowest_empty_state_shares": {"Si": 0.0, "O": 0.03, "Hf": 0.0, "Sn": 0.0, "Ce": 0.96}, "threshold_shift_V": -0.193, "largest_force_left_eV_per_angstrom": 0.118, "dopants": {"Ce": {"effective_coordination_number": 4.35, "oxygen_bond_angstrom": 2.202, "share_of_its_oxygens_on_Si": 0.25, "share_of_its_oxygens_on_Hf": 0.62}, "Sn": {"effective_coordination_number": 5.27, "oxygen_bond_angstrom": 2.046, "share_of_its_oxygens_on_Si": 0.41, "share_of_its_oxygens_on_Hf": 0.63}}, "Si_O_Si_bridges": 40, "oxygens_on_one_Si": 16, "O_O_bonds": 0}, "structure_from_the_learned_potentials": {"cell_angstrom": [10.5, 10.5, 30.0], "elements": "Si Si O O O Si O Si Si O O Si O O Si O O O O O O Si O O Si Si Si Si O O O Si O O O O Si O Si O O O O O Si O O O Si O O Si O Si O O Si O O O Si O Si O O O O O Si O Si O Hf O Hf O O O O O O O O O Hf Hf Hf Hf O O O O O O O Hf Hf Hf O O O O O Hf Hf O O O O Hf O Hf O O O Hf O Hf Hf O Hf O O Hf O O O O Hf Hf Hf O Hf O O O O O Hf O Hf O O O O Sn O O Ce O Ce O O Sn O O O Sn O Sn O O O O O Sn O Sn", "tags": "110100111011100001001011010000100110001000000011011111000101111100111011111111111121212121222112112221222221222212122122121212212121112121111222111111111111111111111111", "positions_angstrom": [[0.081, 6.282, 11.155], [5.725, 7.548, 9.812], [6.332, 1.3, 5.464], [10.061, 6.395, 15.581], [5.314, 8.679, 8.672], [4.929, 1.329, 6.318], [7.931, 1.008, 13.605], [8.669, 3.725, 10.778], [9.456, 9.748, 15.885], [9.841, 3.925, 7.191], [7.294, 3.929, 11.654], [8.159, 0.985, 11.979], [2.699, 3.508, 10.804], [1.359, 10.039, 5.711], [8.41, 9.022, 7.658], [3.289, 8.158, 5.891], [5.456, 6.79, 6.687], [9.454, 7.466, 10.865], [3.045, 9.826, 7.904], [9.927, 9.384, 7.229], [4.295, 6.955, 10.388], [8.284, 3.799, 7.653], [3.036, 2.041, 9.012], [5.249, 1.54, 14.631], [10.483, 0.13, 6.356], [4.187, 2.201, 13.61], [7.74, 1.018, 6.238], [6.879, 6.454, 7.382], [4.402, 2.863, 6.398], [0.426, 1.409, 7.226], [1.39, 1.001, 10.916], [3.821, 6.833, 6.67], [3.861, 0.31, 5.628], [9.309, 0.804, 16.179], [8.189, 9.085, 15.05], [8.003, 7.577, 7.053], [0.567, 2.962, 7.617], [3.082, 6.84, 8.148], [1.782, 2.303, 10.08], [7.867, 2.301, 7.225], [8.279, 9.181, 9.25], [9.19, 0.723, 5.485], [6.716, 6.516, 9.001], [3.444, 5.372, 6.044], [4.472, 10.071, 8.677], [1.948, 3.514, 7.043], [1.926, 9.23, 13.105], [4.273, 10.428, 10.268], [2.856, 9.693, 6.273], [0.563, 6.552, 12.676], [9.797, 4.842, 11.089], [2.742, 7.127, 9.726], [6.745, 8.086, 10.996], [2.048, 3.036, 15.519], [8.104, 3.951, 9.245], [0.556, 2.949, 9.235], [3.469, 4.04, 6.993], [4.971, 3.072, 12.533], [7.447, 10.14, 7.02], [0.371, 9.378, 15.103], [6.101, 2.854, 11.423], [3.246, 3.227, 14.438], [10.301, 4.946, 16.321], [2.203, 8.558, 10.239], [3.98, 4.497, 8.498], [5.157, 0.792, 7.851], [5.375, 3.101, 10.022], [8.599, 9.941, 11.649], [3.859, 3.339, 9.623], [7.414, 4.981, 6.957], [8.296, 8.609, 10.741], [2.819, 2.801, 16.953], [7.595, 6.363, 20.422], [9.401, 7.889, 20.911], [7.721, 1.26, 20.439], [2.695, 7.031, 14.899], [9.534, 0.174, 20.733], [7.733, 7.705, 18.955], [6.672, 1.332, 11.391], [2.621, 0.146, 20.36], [5.97, 7.8, 20.857], [9.392, 2.676, 20.862], [2.46, 9.562, 24.527], [9.037, 3.919, 16.199], [2.458, 2.878, 23.002], [4.671, 1.477, 16.926], [5.957, 8.126, 23.008], [8.003, 2.222, 16.648], [4.208, 6.723, 22.522], [6.089, 2.548, 20.874], [9.459, 9.558, 24.532], [7.707, 9.245, 22.715], [2.457, 1.502, 24.474], [0.646, 10.376, 18.837], [0.752, 2.812, 18.99], [4.21, 0.212, 24.099], [2.263, 9.062, 19.049], [9.47, 9.203, 19.288], [2.458, 6.752, 24.477], [0.708, 9.245, 22.712], [0.711, 6.724, 22.521], [6.145, 8.671, 17.172], [0.708, 3.995, 22.709], [5.958, 2.878, 23.002], [7.709, 0.211, 24.1], [2.456, 4.31, 24.528], [7.706, 6.725, 22.521], [2.413, 7.846, 20.865], [4.207, 1.474, 22.518], [7.708, 5.462, 24.101], [0.71, 1.473, 22.516], [9.458, 2.877, 23.002], [6.094, 3.111, 16.903], [5.959, 4.306, 24.531], [7.728, 10.269, 19.011], [4.208, 5.462, 24.103], [7.709, 1.473, 22.517], [6.014, 9.153, 19.218], [0.709, 5.461, 24.1], [9.459, 6.748, 24.475], [0.808, 1.244, 20.379], [4.208, 3.996, 22.714], [6.606, 0.716, 16.451], [9.458, 8.127, 23.006], [2.458, 8.606, 17.137], [4.211, 9.248, 22.71], [9.458, 1.497, 24.47], [2.229, 5.319, 20.271], [2.459, 8.128, 23.005], [4.393, 1.35, 20.391], [0.709, 0.212, 24.098], [4.41, 2.745, 18.833], [4.054, 6.523, 20.31], [2.578, 2.63, 20.797], [5.958, 9.556, 24.536], [7.737, 4.988, 18.709], [9.459, 4.308, 24.529], [9.359, 8.826, 17.219], [0.937, 7.435, 14.352], [4.19, 8.022, 18.985], [0.637, 6.548, 20.485], [5.959, 1.496, 24.469], [7.709, 3.996, 22.712], [5.955, 6.747, 24.477], [5.936, 0.036, 20.736], [9.458, 3.884, 19.172], [0.046, 5.132, 17.939], [0.627, 7.837, 19.014], [7.687, 7.263, 16.705], [1.14, 4.356, 15.617], [4.169, 7.986, 16.216], [1.151, 1.782, 15.028], [3.455, 0.153, 15.938], [2.68, 10.076, 11.389], [5.759, 5.381, 20.16], [3.265, 0.964, 13.014], [8.296, 2.303, 18.591], [5.744, 4.564, 18.217], [4.663, 0.214, 18.516], [6.588, 10.372, 14.614], [5.33, 8.878, 14.56], [9.097, 2.183, 11.304], [1.422, 6.207, 10.182], [9.487, 5.376, 20.536], [3.834, 5.298, 18.404], [2.043, 0.101, 14.566], [5.996, 6.052, 16.765], [2.582, 3.74, 18.94]]}, "structure_after_r2SCAN": {"cell_angstrom": [10.5, 10.5, 30.0], "elements": "Si Si O O O Si O Si Si O O Si O O Si O O O O O O Si O O Si Si Si Si O O O Si O O O O Si O Si O O O O O Si O O O Si O O Si O Si O O Si O O O Si O Si O O O O O Si O Si O Hf O Hf O O O O O O O O O Hf Hf Hf Hf O O O O O O O Hf Hf Hf O O O O O Hf Hf O O O O Hf O Hf O O O Hf O Hf Hf O Hf O O Hf O O O O Hf Hf Hf O Hf O O O O O Hf O Hf O O O O Sn O O Ce O Ce O O Sn O O O Sn O Sn O O O O O Sn O Sn", "tags": "110100111011100001001011010000100110001000000011011111000101111100111011111111111121212121222112112221222221222212122122121212212121112121111222111111111111111111111111", "positions_angstrom": [[0.132, 6.312, 11.136], [5.741, 7.554, 9.813], [6.332, 1.3, 5.464], [10.37, 6.461, 15.53], [5.314, 8.679, 8.672], [4.929, 1.329, 6.318], [8.121, 1.062, 13.564], [8.742, 3.744, 10.746], [9.749, 9.781, 15.819], [9.841, 3.925, 7.191], [7.377, 3.944, 11.63], [8.263, 1.009, 11.93], [2.726, 3.523, 10.804], [1.359, 10.039, 5.711], [8.41, 9.022, 7.658], [3.289, 8.158, 5.891], [5.456, 6.79, 6.687], [9.481, 7.477, 10.875], [3.045, 9.826, 7.904], [9.927, 9.384, 7.229], [4.316, 6.958, 10.388], [8.284, 3.799, 7.653], [3.043, 2.04, 9.018], [5.495, 1.533, 14.584], [10.483, 0.13, 6.356], [4.401, 2.192, 13.593], [7.74, 1.018, 6.238], [6.879, 6.454, 7.382], [4.402, 2.863, 6.398], [0.426, 1.409, 7.226], [1.444, 1.028, 10.964], [3.821, 6.833, 6.67], [3.861, 0.31, 5.628], [9.602, 0.837, 16.086], [8.491, 9.112, 14.986], [8.003, 7.577, 7.053], [0.567, 2.962, 7.617], [3.082, 6.84, 8.148], [1.799, 2.324, 10.088], [7.867, 2.301, 7.225], [8.279, 9.181, 9.25], [9.19, 0.723, 5.485], [6.716, 6.516, 9.001], [3.444, 5.372, 6.044], [4.472, 10.071, 8.677], [1.948, 3.514, 7.043], [2.18, 9.227, 13.128], [4.332, 10.452, 10.264], [2.856, 9.693, 6.273], [0.68, 6.594, 12.636], [9.857, 4.867, 11.074], [2.773, 7.148, 9.721], [6.767, 8.087, 10.999], [2.33, 3.057, 15.52], [8.104, 3.951, 9.245], [0.556, 2.949, 9.235], [3.469, 4.04, 6.993], [5.1, 3.101, 12.505], [7.447, 10.14, 7.02], [0.674, 9.399, 15.084], [6.191, 2.872, 11.368], [3.513, 3.239, 14.44], [10.602, 4.997, 16.236], [2.251, 8.584, 10.26], [3.98, 4.497, 8.498], [5.157, 0.792, 7.851], [5.404, 3.09, 9.996], [8.639, 9.943, 11.637], [3.879, 3.336, 9.621], [7.414, 4.981, 6.957], [8.315, 8.61, 10.737], [3.144, 2.864, 16.938], [8.008, 6.374, 20.342], [9.821, 7.89, 20.819], [8.131, 1.261, 20.352], [2.994, 7.0, 14.785], [9.955, 0.177, 20.644], [8.145, 7.704, 18.862], [6.769, 1.352, 11.366], [3.027, 0.162, 20.278], [6.398, 7.808, 20.773], [9.808, 2.672, 20.77], [2.892, 9.553, 24.441], [9.332, 3.985, 16.08], [2.89, 2.869, 22.916], [5.003, 1.502, 16.87], [6.39, 8.118, 22.922], [8.329, 2.277, 16.543], [4.64, 6.714, 22.436], [6.515, 2.552, 20.778], [9.892, 9.549, 24.446], [8.14, 9.236, 22.629], [2.89, 1.493, 24.388], [1.061, 10.399, 18.742], [1.154, 2.859, 18.931], [4.642, 0.204, 24.013], [2.686, 9.083, 18.951], [9.89, 9.218, 19.205], [2.891, 6.743, 24.391], [1.141, 9.236, 22.626], [1.143, 6.716, 22.435], [6.526, 8.649, 17.067], [1.14, 3.986, 22.623], [6.39, 2.87, 22.916], [8.142, 0.202, 24.014], [2.888, 4.301, 24.442], [8.139, 6.716, 22.435], [2.823, 7.859, 20.773], [4.639, 1.465, 22.432], [8.141, 5.453, 24.015], [1.143, 1.464, 22.43], [9.891, 2.869, 22.916], [6.438, 3.156, 16.798], [6.392, 4.298, 24.445], [8.136, 10.272, 18.932], [4.64, 5.453, 24.017], [8.142, 1.465, 22.431], [6.42, 9.163, 19.121], [1.141, 5.452, 24.014], [9.891, 6.74, 24.389], [1.211, 1.258, 20.285], [4.641, 3.987, 22.628], [6.919, 0.741, 16.404], [9.891, 8.119, 22.92], [2.864, 8.583, 17.036], [4.644, 9.239, 22.624], [9.891, 1.489, 24.384], [2.63, 5.338, 20.181], [2.892, 8.119, 22.919], [4.806, 1.341, 20.31], [1.142, 0.204, 24.012], [4.817, 2.746, 18.753], [4.463, 6.542, 20.236], [3.001, 2.644, 20.717], [6.39, 9.547, 24.45], [8.118, 4.994, 18.652], [9.891, 4.299, 24.443], [9.698, 8.858, 17.149], [1.248, 7.483, 14.254], [4.601, 8.02, 18.905], [1.038, 6.571, 20.397], [6.392, 1.487, 24.383], [8.141, 3.987, 22.626], [6.388, 6.738, 24.391], [6.345, 0.033, 20.648], [9.845, 3.889, 19.096], [0.335, 5.172, 17.85], [1.049, 7.86, 18.919], [8.07, 7.273, 16.639], [1.437, 4.389, 15.559], [4.528, 7.854, 16.106], [1.439, 1.786, 15.08], [3.737, 0.208, 15.966], [2.761, 10.112, 11.381], [6.16, 5.399, 20.083], [3.449, 0.97, 13.018], [8.682, 2.324, 18.483], [6.141, 4.58, 18.148], [5.044, 0.207, 18.447], [6.854, 10.381, 14.585], [5.595, 8.899, 14.49], [9.19, 2.204, 11.249], [1.446, 6.238, 10.146], [9.899, 5.377, 20.458], [4.242, 5.307, 18.343], [2.331, 0.11, 14.606], [6.351, 6.057, 16.683], [2.998, 3.752, 18.893]]}, "run_times": ["melt and quench of 2 cells with the learned potential PET-MAD, 64 runs (168 atoms): 2,030 to 7,468 s each on 4 vCPUs (AMD EPYC, Intel Xeon).", "r²SCAN relaxation, 128 runs (168 atoms): 374 to 7,427 s each on 16 vCPUs (AMD EPYC, Intel Xeon).", "HSE06 single point, 3 runs (168 atoms): 549 to 1,929 s each on 16 vCPUs (AMD EPYC, Intel Xeon)."]}